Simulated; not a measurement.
{"formula": "AgZn3GaS5", "space_group": "P1", "property": "surface energy and band edges", "of": {"face": "(0 1 0)", "terminations": ["AgS, with GaS at 0.39 Å beneath it as cut", "AgS, with ZnS at 0.45 Å beneath it as cut"]}, "method": {"name": "r²SCAN on a slab", "program": "dft"}, "notes": ["The cut breaks 4.6 Zn–S (2.33 to 2.36 Å), 3.1 Ag–S (2.53 to 2.56 Å) and 1.5 Ga–S (2.27 Å) bonds per nm², for the two new faces together.", "The slab's two sides differ, so its energy and stress are their means, and any pair of numbers is in the order of the terminations.", "The slab is bare and stoichiometric. A learned potential (PET-OMat) chose its cut.", "The remaining notes are on the crystal's structure and ground state.", "r²SCAN puts Cu's and Ag's filled d levels too high, so such a compound's gap is typically 0.6 to 1.1 eV too narrow, and can close."], "caution": "Some of these results are doubtful; see the notes after them.", "values": {"mean_surface_energy_J_per_m2": null, "ionisation_energy_eV": null, "electron_affinity_eV": null}, "structure": {"cell": {"a": 6.339, "b": 6.667, "c": 10.193, "alpha": 70.97, "beta": 90, "gamma": 89.96}, "sites": [["Ag", "1a", 0, 0, 0], ["Ag", "1a", 0.4981, 0.1329, 0.4015], ["Zn", "1a", 0.0056, 0.7866, 0.407], ["Zn", "1a", 0.0064, 0.4077, 0.1982], ["Zn", "1a", 0.497, 0.3434, 0.9973], ["Zn", "1a", 0.5087, 0.9243, 0.8072], ["Zn", "1a", 0.512, 0.5241, 0.6027], ["Zn", "1a", 1.0029, 0.596, 0.8029], ["Ga", "1a", 0.0052, 0.1915, 0.6002], ["Ga", "1a", 0.5057, 0.7268, 0.2027], ["S", "1a", 0.1007, 0.1283, 0.4016], ["S", "1a", 0.1356, 0.5154, 0.6051], ["S", "1a", 0.1349, 0.3567, 1.0011], ["S", "1a", 0.1393, 0.9303, 0.784], ["S", "1a", 0.1457, 0.7206, 0.2161], ["S", "1a", 0.6025, 0.9985, 0.0085], ["S", "1a", 0.6338, 0.6, 0.7976], ["S", "1a", 0.6369, 0.7737, 0.4], ["S", "1a", 0.6377, 0.4181, 0.1877], ["S", "1a", 0.6456, 0.1926, 0.6179]], "relaxed_in": "r²SCAN", "starting_structure": "a calculated one from the Materials Project", "slab": {"atoms": 60, "thickness_A": 18.9, "surface_cell": {"a": 6.34, "b": 10.19, "gamma": 90.0}}}, "ground_state": {"method": "r²SCAN", "program": "dft", "energy_above_hull_meV_per_atom": 13, "magnetic_order": "none"}, "notes_on_the_results": {"notes": ["As cut, the slab has an electric field inside, from a polar cut or from charge that passes between its sides, and it wasn't relaxed. Another termination of this face needn't have one. Such a field tilts a slab's levels, and makes its energy depend on its thickness. So its figures are unreliable, and none is given as a value."], "on_the_method": {"known_error": "None applies, since it gives no value."}}, "run_times": {"this_property": ["The learned potential PET-OMat, first guess at the structure, which DFT may not use (20 atoms): 10 s on 4 vCPUs (AMD EPYC).", "The learned potential PET-OMat, screening and relaxations of candidate slabs, 6 runs (at most 128 atoms): from 86 s (1 face) to 9.2 min (19 faces) on 16 vCPUs, summing to 21 min.", "r²SCAN single point, 27 runs: from 15 s (20 atoms, 64 k-points) to 13 min (100 atoms, 36 k-points, cell with vacuum) on 16 vCPUs (AMD EPYC), summing to 81 min.", "r²SCAN single point, 4 runs (20 atoms): from 20 s (32 k-points) to 39 s (48 k-points) on 4 vCPUs, summing to 1.8 min.", "r²SCAN relaxation in a fixed cell, 2 runs (3 k-points, cell with vacuum, 5 steps): 58 s (80 atoms) and 99 s (120 atoms) on 16 vCPUs (AMD EPYC).", "r²SCAN single point with band energies (120 atoms, 8 k-points, bands at 11 k-points, cell with vacuum): 6.6 min on 16 vCPUs (AMD EPYC).", "r²SCAN single point with band energies, 2 runs (20 atoms, 24 k-points, bands at 1 k-point): 31 s each on 4 vCPUs (AMD EPYC).", "HSE06 single point (20 atoms, 24 k-points): 31 s on 16 vCPUs (AMD EPYC).", "HSE06 single point (80 atoms, 2 k-points, cell with vacuum): 26 min on 16 vCPUs (AMD EPYC).", "Together these used 37 vCPU-hours.", "These runs were for 11 cuts of its faces together."]}}